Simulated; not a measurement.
{"formula": "(H3O)2C2O2N8", "space_group": "C2/m", "property": "orbital make-up of the electronic states", "method": {"name": "r²SCAN+rVV10, with Löwdin's projections of the states", "program": "our DFT code", "known_error": "In our tests on 61 crystals, our DFT code and VASP agreed within 0.05 eV on a centre and 1 point on a share nine times in ten, but another choice of orbitals often changes a share by 10 to 60% of itself, and typically moves a centre by 0.1 eV, or by 0.3 for an early metal's d and 0.7 for a metal's p."}, "notes": ["Our DFT code projects the states on free atoms' orbitals, made orthogonal by Löwdin's method, and our own script averages over energy, so counts and shares are approximate.", "A shell's centre is the mean energy of the middle 80% of its filled states, over all its element's atoms, and its marks are the means around their 10% and 90% points. Its count includes its share of the bonds, so a formally empty shell has one too.", "Energies are from the valence-band top, and states are counted down to −12 eV. A shell may have gaps between its marks, so its centre is a mean and needn't be a level. Weight in a distant band can pull a mark far out, and the centre too.", "The shares of the highest filled and the lowest empty state are means over any states that are degenerate with them. Those within 0.3 eV can differ, since a flatter band nearby can outweigh that state.", "The rest of the states lies in shells that aren't named, such as most elements' outer s, or in no orbital, as between the atoms.", "The remaining notes are on the crystal's structure and ground state.", "In a crystal of molecules, the gap in r²SCAN+rVV10 was typically 35 to 45% narrower than by G₀W₀ in our tests."], "caution": "Some of these results are doubtful; see the notes after them.", "values": {"filled_shells": {"C 2p": {"electrons_per_atom": 2.1, "centre_eV": -5.81, "lower_mark_eV": -10.5, "upper_mark_eV": -1.1}, "H 1s": {"electrons_per_atom": 0.4, "centre_eV": -8.93, "lower_mark_eV": -9.9, "upper_mark_eV": -5.5}, "O 2p": {"electrons_per_atom": 4.8, "centre_eV": -4.75, "lower_mark_eV": -9.3, "upper_mark_eV": -0.9}, "N 2p": {"electrons_per_atom": 2.9, "centre_eV": -4.83, "lower_mark_eV": -9.8, "upper_mark_eV": -1.4}}, "shares_within_0.3_eV_of_the_valence_band_top_percent": {"O 2p": 54, "N 2p": 32, "C 2p": 13, "the rest": 1}, "shares_within_0.3_eV_of_the_conduction_band_bottom_percent": {"N 2p": 62, "C 2p": 27, "O 2p": 8, "the rest": 3}, "shares_of_the_highest_filled_state_percent": {"O 2p": 56, "N 2p": 28, "C 2p": 15, "the rest": 1}, "shares_of_the_lowest_empty_state_percent": {"N 2p": 64, "C 2p": 27, "O 2p": 6, "the rest": 3}}, "structure": {"cell": {"a": 7.568, "b": 5.935, "c": 8.542, "beta": 116.79}, "sites": [["C", "4i", 0.0233, 0, 0.0906], ["H", "4i", 0.3785, 0, 0.8088], ["H", "4i", 0.3305, 0, 0.5841], ["H", "4i", 0.4236, 0, 0.2555], ["O", "4i", 0.3036, 0, 0.9349], ["O", "4i", 0.4288, 0, 0.712], ["N", "4i", 0.0197, 0, 0.6731], ["N", "4i", 0.1125, 0, 0.8477], ["N", "4i", 0.1689, 0, 0.3706], ["N", "4i", 0.2014, 0, 0.2299]], "relaxed_in": "r²SCAN+rVV10", "starting_structure": "a measured one from the Crystallography Open Database"}, "ground_state": {"method": "r²SCAN+rVV10", "program": "our DFT code", "energy_above_hull_meV_per_atom": 440, "magnetic_order": "none"}, "notes_on_the_results": {"notes": ["What a shell has below the lowest energy that is counted, as in the 2s bands of N, O and F, is left out, so its count can be short. That limit may run through a band here, so the marks and centres of C 2p may depend on it.", "The remaining notes are on the crystal's structure and ground state.", "Its volume ends 12% smaller and its cell's b ends 7% shorter than in the measured structure from which it began. The calculation leaves out thermal and zero-point expansion.", "Learned potentials relaxed some other structures of this formula and put them higher, and DFT didn't calculate them, so one may still be lower."]}, "run_times": {"this_property": ["Our DFT code, r²SCAN+rVV10 single point with density of states (20 atoms, 6×6×6 k-mesh, 13×13×13 k-mesh for the density of states): 42 s on 16 vCPUs (AMD EPYC)."]}}